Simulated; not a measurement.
{"formula": "Sr3Y(BO3)3", "space_group": "R-3", "property": "effective masses", "method": {"name": "r²SCAN without spin–orbit coupling or phonons, as the bare bands' conductivity masses, averaged over each edge's carriers at 300 K", "program": "The DFT code and BoltzTraP2 26.3.1", "known_error": "We have no test on bands as narrow as its holes', whose masses depend strongly on the functional, and whose real carriers often hop as small polarons, while in our tests the electrons' masses of 12 semiconductors were 8% off HSE06's."}, "notes": ["A carrier's mass is the harmonic mean over directions.", "The distance to the next band is the least at one k-point, among the states within 0.1 eV of the edge.", "Coordinates of k are in the reciprocal axes of the conventional cell.", "The remaining notes are on the crystal's structure and ground state.", "The gap in r²SCAN is typically 20 to 30% too narrow, by our tests."], "structure": {"cell": {"a": 12.372, "c": 9.382}, "sites": [["Sr", "18f", 0.0418, 0.4647, 0.3132], ["Y", "3a", 0, 0, 0], ["Y", "3b", 0, 0, 0.5], ["B", "18f", 0.0561, 0.2013, 0.2378], ["O", "18f", 0.0068, 0.7408, 0.8072], ["O", "18f", 0.0465, 0.8797, 0.1443], ["O", "18f", 0.0584, 0.1763, 0.3816]], "relaxed_in": "r²SCAN", "starting_structure": "a calculated one from the Materials Project"}, "values": {"electron_mass_mₑ": 0.58, "electron_masses_by_direction_mₑ": {"in the ab plane": 0.55, "along c": 0.67}, "electron_density_of_states_mass_mₑ": 0.57, "effective_density_of_conduction_states_at_300_K_per_cm3": 1.1e+19, "conduction_bottom_at": "Γ", "distance_to_the_next_conduction_band_eV": 0.47, "hole_mass_mₑ": 8.9, "hole_masses_by_direction_mₑ": {"in the ab plane": 10, "along c": 7.0}, "hole_density_of_states_mass_mₑ": 16, "effective_density_of_valence_states_at_300_K_per_cm3": 1.6e+21, "valence_top_at": "near k = (0.63, −0.48, 0.22)", "distance_to_the_next_valence_band_eV": 0.0}, "ground_state": {"method": "r²SCAN", "program": "dft", "energy_above_hull_meV_per_atom": 7, "magnetic_order": "none"}, "run_times": {"this_property": ["r²SCAN single point with band energies, 5 runs (32 atoms, 3×3×3 k-mesh): from 10 s (bands at 30 k-points) to 31 s (bands at 320 k-points) on 16 vCPUs, summing to 1.9 min.", "r²SCAN single point with band energies (32 atoms, 3×3×3 k-mesh, bands at 1 k-point): 9 s on 4 vCPUs (AMD EPYC).", "BoltzTraP2, band interpolation and Boltzmann transport (32 atoms, 7 bands, 375 irreducible k-points): 5 s on 4 vCPUs (AMD EPYC).", "Together these used 31 vCPU-minutes."]}}